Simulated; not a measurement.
{"formula": "BaAl2Sb2O7", "space_group": "R32", "property": "shifts of the vibrations at Γ with pressure", "method": {"name": "harmonic modes at Γ, from force constants by perturbation theory in r²SCAN, in cells with 2% less and more volume, with the shape and atoms relaxed", "program": "The DFT code, with our own scripts for the modes and their slopes", "known_error": "In our tests on 14 insulators without moments, half of 62 measured slopes, all under 10 cm⁻¹ per GPa, were met within 0.4, and nine in ten within 1.1."}, "notes": ["A Grüneisen parameter is −d ln ν/d ln V, and a slope is that times the frequency over the bulk modulus, both at zero pressure and 0 K.", "Under 50 cm⁻¹ neither a Grüneisen parameter nor a slope counts as a value, since a small error in the forces can change them much.", "In our tests, two codes' Grüneisen parameters differed by up to 0.15 for lines above 170 cm⁻¹, and mostly by up to 0.4 for those from 90 to 150, and none under 90 was compared. For a line near 90 cm⁻¹ that pressure softens fast, they were −5.9 and −4.4.", "Polar modes are taken at their transverse frequencies.", "The values leave out spin–orbit coupling.", "The remaining notes are on the crystal's structure and ground state.", "The gap in r²SCAN is typically 20 to 30% too narrow, by our tests."], "values": {"highest_mode_slope_cm-1_per_GPa": 10.9, "highest_mode_gruneisen_parameter": 0.65, "least_gruneisen_parameter_of_modes_from_50_cm-1": -1.4, "modes": [{"frequency_cm-1": 50, "symmetry": "E", "allowed_in": "Raman and infrared", "gruneisen_parameter": null, "slope_cm-1_per_GPa": null, "kinetic_energy_and_motion": "Sb 63%, O 28%"}, {"frequency_cm-1": 85, "symmetry": "E", "allowed_in": "Raman and infrared", "gruneisen_parameter": 2.7, "slope_cm-1_per_GPa": 3.9, "kinetic_energy_and_motion": "Ba 65%, Sb 23%"}, {"frequency_cm-1": 110, "symmetry": "E", "allowed_in": "Raman and infrared", "gruneisen_parameter": -1.4, "slope_cm-1_per_GPa": -2.6, "kinetic_energy_and_motion": "O 72%; bends Al₂O₇ groups"}, {"frequency_cm-1": 110, "symmetry": "A2", "allowed_in": "infrared", "gruneisen_parameter": 0.5, "slope_cm-1_per_GPa": 0.9, "kinetic_energy_and_motion": "Ba 66%, O 22%"}, {"frequency_cm-1": 123, "symmetry": "A1", "allowed_in": "Raman", "gruneisen_parameter": 0.8, "slope_cm-1_per_GPa": 1.6, "kinetic_energy_and_motion": "Sb 84%, O 15%"}, {"frequency_cm-1": 196, "symmetry": "A2", "allowed_in": "infrared", "gruneisen_parameter": 1.25, "slope_cm-1_per_GPa": 4.1, "kinetic_energy_and_motion": "O 70%, Sb 20%; turns Al₂O₇ groups"}, {"frequency_cm-1": 211, "symmetry": "A1", "allowed_in": "Raman", "gruneisen_parameter": 1.1, "slope_cm-1_per_GPa": 3.9, "kinetic_energy_and_motion": "O 96%; bends Al₂O₇ groups"}, {"frequency_cm-1": 222, "symmetry": "E", "allowed_in": "Raman and infrared", "gruneisen_parameter": 0.23, "slope_cm-1_per_GPa": 0.9, "kinetic_energy_and_motion": "O 75%, Sb 16%; bends Al₂O₇ groups"}, {"frequency_cm-1": 229, "symmetry": "A2", "allowed_in": "infrared", "gruneisen_parameter": 0.27, "slope_cm-1_per_GPa": 1.1, "kinetic_energy_and_motion": "Al 48%, O 35%, Sb 16%"}, {"frequency_cm-1": 253, "symmetry": "E", "allowed_in": "Raman and infrared", "gruneisen_parameter": 0.04, "slope_cm-1_per_GPa": 0.2, "kinetic_energy_and_motion": "O 87%; bends Al₂O₇ groups"}, {"frequency_cm-1": 356, "symmetry": "E", "allowed_in": "Raman and infrared", "gruneisen_parameter": 0.3, "slope_cm-1_per_GPa": 1.8, "kinetic_energy_and_motion": "O 61%, Al 32%; bends Al₂O₇ groups"}, {"frequency_cm-1": 378, "symmetry": "E", "allowed_in": "Raman and infrared", "gruneisen_parameter": 0.23, "slope_cm-1_per_GPa": 1.5, "kinetic_energy_and_motion": "O 69%, Al 28%; bends Al₂O₇ groups"}, {"frequency_cm-1": 433, "symmetry": "A1", "allowed_in": "Raman", "gruneisen_parameter": 0.67, "slope_cm-1_per_GPa": 5.0, "kinetic_energy_and_motion": "Al 48%, O 48%; stretches Al–O symmetrically"}, {"frequency_cm-1": 546, "symmetry": "E", "allowed_in": "Raman and infrared", "gruneisen_parameter": 0.57, "slope_cm-1_per_GPa": 5.3, "kinetic_energy_and_motion": "O 70%, Al 20%; bends Al₂O₇ groups"}, {"frequency_cm-1": 547, "symmetry": "A2", "allowed_in": "infrared", "gruneisen_parameter": 0.41, "slope_cm-1_per_GPa": 3.8, "kinetic_energy_and_motion": "O 77%, Al 15%"}, {"frequency_cm-1": 557, "symmetry": "E", "allowed_in": "Raman and infrared", "gruneisen_parameter": 0.61, "slope_cm-1_per_GPa": 5.8, "kinetic_energy_and_motion": "O 72%, Al 18%; stretches Sb–O"}, {"frequency_cm-1": 678, "symmetry": "A1", "allowed_in": "Raman", "gruneisen_parameter": 0.38, "slope_cm-1_per_GPa": 4.4, "kinetic_energy_and_motion": "O 53%, Al 42%"}, {"frequency_cm-1": 723, "symmetry": "E", "allowed_in": "Raman and infrared", "gruneisen_parameter": 0.82, "slope_cm-1_per_GPa": 10.1, "kinetic_energy_and_motion": "O 68%, Al 32%; stretches Al–O antisymmetrically"}, {"frequency_cm-1": 724, "symmetry": "E", "allowed_in": "Raman and infrared", "gruneisen_parameter": 0.82, "slope_cm-1_per_GPa": 10.1, "kinetic_energy_and_motion": "O 68%, Al 32%; stretches Al–O antisymmetrically"}, {"frequency_cm-1": 774, "symmetry": "A2", "allowed_in": "infrared", "gruneisen_parameter": 0.48, "slope_cm-1_per_GPa": 6.3, "kinetic_energy_and_motion": "O 95%; stretches Al–O symmetrically"}, {"frequency_cm-1": 784, "symmetry": "A1", "allowed_in": "Raman", "gruneisen_parameter": 0.49, "slope_cm-1_per_GPa": 6.5, "kinetic_energy_and_motion": "O 88%; stretches Al–O symmetrically"}, {"frequency_cm-1": 995, "symmetry": "A2", "allowed_in": "infrared", "gruneisen_parameter": 0.65, "slope_cm-1_per_GPa": 10.9, "kinetic_energy_and_motion": "O 80%, Al 20%; stretches Al–O antisymmetrically"}], "bulk_modulus_GPa": 59, "percent_change_of_axes_for_1_percent_of_volume": {"a": 0.23, "c": 0.53}}, "structure": {"cell": {"a": 5.461, "c": 24.014}, "sites": [["Ba", "3a", 0, 0, 0], ["Al", "6c", 0, 0, 0.4286], ["Sb", "6c", 0, 0, 0.2205], ["O", "3b", 0, 0, 0.5], ["O", "18f", -0.0001, 0.5899, 0.0691]], "relaxed_in": "r²SCAN", "starting_structure": "a calculated one from the Materials Project"}, "ground_state": {"method": "r²SCAN", "program": "dft", "energy_above_hull_meV_per_atom": 2, "magnetic_order": "none"}, "notes_on_the_results": {"notes": ["A separate calculation of its harmonic spectrum, by frozen waves, found no imaginary mode at its own wavevectors."]}, "run_times": {"this_property": ["r²SCAN relaxation in a fixed cell, 5 runs (12 atoms, 196 k-points): from 8 s (2 steps) to 16 s (5 steps) on 16 vCPUs (AMD EPYC), summing to 56 s.", "r²SCAN DFPT Γ-point phonons with their ground state, 3 runs (12 atoms, 49 k-points): 10 to 47 s each on 16 vCPUs, summing to 81 s.", "Together these used 37 vCPU-minutes."]}}